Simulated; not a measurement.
{"fragment": "SiH2I2", "formula": "SiH2I2", "covered_by": "CH2CHCH2*, 2 in the cell, or 1.7 a nm²", "face": "NiSi(111)", "about": "Part of a network of reactions for the thermal atomic layer deposition of NiSi on itself. The slab was cut from the crystal at rev-vdW-DF2's lattice (a = 5.156, b = 3.364, c = 5.600 Å), and is 8.2 Å thick, with its lowest 57% of atoms held and Ni and Si outermost. In rev-vdW-DF2 it had the lowest surface energy, by only 1 to 3%, of 39 endings of 9 low-index faces that aren't polar, each in its smallest cell, at chemical potentials midway between those of the film's equilibria with its two neighbouring solids. In rev-vdW-DF2's tests of this slab with Cl, CO and an adatom, a finer k-mesh than the energies' moved an energy of adsorption by up to 0.01 eV (0.8%), a wider cell (where the site was the same) by 0.009 eV (0.7%), and more held layers by 0.03 eV (2.3%), where the percentages are of those energies' mean size.", "method": "Plane-wave PAW DFT in our DFT code. rev-vdW-DF2 made the structures and vibrations, from starts that learned potentials proposed, and r²SCAN+rVV10, optB88-vdW and RPBE are single points on those structures. optB88-vdW is close kin to rev-vdW-DF2, so their agreement shows little. RPBE has no dispersion, so it binds large fragments too weakly, to the slab and to each other. A star marks what is adsorbed. Energies are electronic, with no zero-point energy unless they say so. PET-MAD ran with D3 dispersion. The slab is Ni42Si48, with its lowest 51 atoms held, in a cell of 1.16 nm² by 27.5 Å, with a dipole correction. Its k-mesh is 2×2 shifted for structures and 3×3 shifted for energies, which are extrapolated from a Gaussian smearing of 0.2 eV. Each energy had a search for lower electronic states. rev-vdW-DF2's also tested for a magnet, and the other methods have spin only where it found one. In a bond or a structure the slab's atoms are marked (s) and the layer's (l), and z is from the slab's highest atom under the layer alone. Atoms count as bonded within 1.22 times the sum of their covalent radii plus 0.1 Å, and hollows of different stacking aren't told apart. Wavenumbers are with the slab held still, so by the reduced mass the stretch of a bond to one of its atoms is too low, by up to about half where that atom is much the lighter. The layer is held still too, so the stretch of a heavy atom's bond to one of its light atoms can be several times too low. The layer's copies are spectators, and whatever the equation names is added to them. Every structure has that same count, which stay whole on the slab but are arranged anew, and its energy is taken against the layer alone, as its own search arranged it, which needn't be the lowest way. What is added can squeeze the spectators into the rest of a small cell, which can cost more than on a wide face at this coverage. Only a metal atom that is added, bare or in a complex, may bond to spectators, and not if one of its ligands is their like. Any other bond to one counts as another species, and so as another step. Whether such a layer would form, or last at a process's temperature, isn't tested here.", "the_layer_alone_in_rev-vdW-DF2": {"copies_by_their_bonds": {"C to 1 Si (×3)": 2}}, "known_errors": ["Against 9 binding energies of H, O and small molecules on Ru, Rh and Ir, derived from measurements, the mean absolute error was 0.33 eV (29% of the mean size) in rev-vdW-DF2, 0.49 (43%) in r²SCAN+rVV10, 0.33 (29%) in optB88-vdW and 0.29 (25%) in RPBE. In rev-vdW-DF2, all of them were too strong. RPBE's error is mostly that of NH₃ and two alkanes, which it binds too weakly or not at all. In rev-vdW-DF2, 7 differences between them of over 0.2 eV (0.61 on average) were 25% off, and 100% had the right sign. So rev-vdW-DF2 missed our pass mark (0.2 eV and 25%, with differences under 50% off and 85% right in sign). Trends between faces are barely tested. No measured case had a halogen, a precursor or a large ligand, or was on Mo or a compound.", "That check is of clean faces. Among spectators only two values were checked, water's binding among O on Ru and CO's barrier to burning among O on Rh (with 0.44 of a layer, against the measured 0.5), and the mean absolute error was 0.18 eV (20% of the mean size) in rev-vdW-DF2, 0.33 (37%) in r²SCAN+rVV10, 0.18 (21%) in optB88-vdW and 0.27 (30%) in RPBE. These are too few for a pass.", "A lower arrangement may exist. A fragment that is no step's reactant has seldom had such a start.", "Of 161 random states and tops on covered faces, a search twice as long from another seed found one lower by over 0.1 eV for 29 (18%), by 1.12 eV at most, and only a higher one for 25. It found one for 1 of the 2 that had none.", "In 14 random cases with no spin in the narrower cells, VASP's r²SCAN+rVV10 gave the saddles' heights over their two ends within 0.008 eV of this program's on average (1.0% of their mean size), and 0.04 eV at worst."], "search": "The learned potential PET-MAD relaxed 56 starts, and then 32 changes to the lowest. The starts brought the free molecule down onto the layer or into a hole in it, or took its poses from the clean face, so a lower form may lie behind a barrier. One more had DFT's state on the clean face, held while the spectators settled. Some were set aside, as it broke up (16 starts). Another learned potential relaxed the lowest again. DFT relaxed 7 of the proposed structures.", "reaction": "SiH2I2(g) → SiH2I2*", "its_energy_eV": {"covered": {"rev-vdW-DF2": -0.64, "r²SCAN+rVV10": -0.67, "optB88-vdW": -0.74, "RPBE": 0.33, "range": "1.07 eV, 180% of their mean size (0.10 eV without RPBE)", "signs": "differ, but only by RPBE's"}, "clean": {"rev-vdW-DF2": -0.68, "r²SCAN+rVV10": -0.73, "optB88-vdW": -0.75, "RPBE": 0.23}}, "rise_from_the_clean_face_eV": {"rev-vdW-DF2": 0.04, "r²SCAN+rVV10": 0.06, "optB88-vdW": 0.01, "RPBE": 0.1, "range": "0.09 eV, of values near zero (0.05 eV without RPBE)", "signs": "too near zero to tell"}, "entrance": "PET-MAD pressed the molecule through the layer onto the slab and lifted it off in several ways, and DFT relaxed only the highest point of the lowest one or two, with the height of its centre held and springs that keep its bonds from stretching far, which can raise it. A point whose layer then moved by over 0.8 Å is passed over, so the easiest way in may be lower. It lay 3.5 Å from the slab, and at -0.42 eV against the free molecule in rev-vdW-DF2. So no clear barrier over the gas was seen, but the potential may hide one further in.", "in_rev-vdW-DF2": {"bonded": "no bond to the slab", "bonded_on_the_clean_face": "I to 1 Si", "bonds_to_the_slab_Å": "none, and the nearest contact is 3.05 Å", "own_bonds_Å": {"I1–Si2": 2.45, "Si2–H3": 1.49, "Si2–H4": 1.49, "Si2–I5": 2.48}, "bader_charge_e": 0.03, "bader_charges_e": {"I1": -0.51, "Si2": 2.22, "H3": -0.62, "H4": -0.62, "I5": -0.44}, "work_function_eV": {"the_layer_alone": 4.2, "with_it": 4.04}, "wavenumbers_cm-1": "13 22 27 33 34 71 83 298 365 471 638 743 863 2122 2174", "to_the_nearest_spectators_Å": ["I1–H(l) 3.22", "I1–H(l) 3.48"], "structure_Å": "I1 0.00 0.00 4.26; Si2 -1.23 2.01 3.58; H3 -0.48 2.67 2.48; H4 -1.43 2.88 4.77; I5 -3.47 1.44 2.67; H(l) 0.33 -2.52 2.27; H(l) 2.00 1.40 1.77"}, "notes": ["SiH2I2* is bound differently on the clean face (I to 1 Si), so the two faces' values are of unlike states."], "doubts": ["Some of these results are doubtful; see the notes after them."], "notes_on_the_results": {"doubts": ["In rev-vdW-DF2 2 of 7 starts of SiH2I2* didn't stay as they were. The lowest of those became SiHI2* + H*, 0.41 eV below the given state, which may be short-lived.", "On PET-MAD 16 of 56 starts of SiH2I2* broke up, so it may split where it reaches the slab, as most of those starts put it in a ready hole in the layer. Its state is only the lowest that stayed whole.", "In rev-vdW-DF2 1 of 3 starts of SiH2I2* on the clean face didn't stay as they were. The lowest of those became SiH2I* + I*, 1.44 eV below the given state, which may be short-lived."]}, "run_times": ["a search for a fragment's layers with the learned potential PET-MAD (154 atoms): 4,420 s on 16 vCPUs (AMD EPYC).", "anneals by molecular dynamics, and relaxations with a learned potential, and not DFT (106 atoms): 54 s on one shared H100.", "relaxations with a learned potential, and not DFT, 2 runs (106 to 111 atoms): 1 to 2 s each on one shared H100.", "rev-vdW-DF2 relaxation of a slab in our DFT code, 9 runs (106 to 111 atoms): 80 to 455 s each on 16 vCPUs (AMD EPYC, Intel Xeon).", "rev-vdW-DF2 single point on a slab in our DFT code, with a search for lower electronic states, 4 runs (106 to 111 atoms): 76 to 507 s each on 16 vCPUs (AMD EPYC, Intel Xeon).", "a search for a fragment's poses with the learned potential PET-MAD (95 atoms): 556 s on 16 vCPUs (AMD EPYC).", "a search for a fragment's poses among spectators with the learned potential PET-MAD (111 atoms): 620 s on 16 vCPUs (AMD EPYC).", "a search for spectators' places around a held fragment with the learned potential PET-MAD (111 atoms): 150 s on 16 vCPUs (AMD EPYC).", "r²SCAN+rVV10 single point on a slab in our DFT code, with a search for lower electronic states, 3 runs (106 to 111 atoms): 193 to 429 s each on 16 vCPUs (AMD EPYC, Intel Xeon).", "optB88-vdW single point on a slab in our DFT code, with a search for lower electronic states, 3 runs (106 to 111 atoms): 52 to 107 s each on 16 vCPUs (AMD EPYC, Intel Xeon).", "RPBE single point on a slab in our DFT code, with a search for lower electronic states, 3 runs (106 to 111 atoms): 41 to 72 s each on 16 vCPUs (AMD EPYC, Intel Xeon).", "rev-vdW-DF2 force constants of an adsorbate by finite differences in our DFT code (111 atoms): 667 s on 16 vCPUs (Intel Xeon).", "rev-vdW-DF2 relaxation with a molecule's height held in our DFT code, with the learned potential PET-MAD choosing the steps, 2 runs (111 atoms): 92 to 108 s each on 16 vCPUs (AMD EPYC, Intel Xeon)."]}